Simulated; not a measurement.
{"formula": "AgCu6VMo5O24", "space_group": "P1", "property": "orbital make-up of the electronic states", "method": {"name": "r²SCAN+U (U = 3 eV on Cu, 1 eV on V and 2.7 eV on Mo), with Löwdin's projections of the states", "program": "our DFT code", "known_error": "In our tests on eleven compounds of Cr to Ni, VASP's U, which acts on other orbitals than our DFT code's, gave the d states 1 to 9 points more of the valence edge, in one made the lowest empty state another band's, and moved the d states' centre up by up to 0.4 eV and the anion's p down by up to 0.6 in the five where those were compared, while another choice of orbitals often changes a share by 10 to 60% of itself."}, "notes": ["Our DFT code projects the states on free atoms' orbitals, made orthogonal by Löwdin's method, and our own script averages over energy, so counts and shares are approximate.", "A shell's centre is the mean energy of the middle 80% of its filled states, over all its element's atoms, and its marks are the means around their 10% and 90% points. Its count includes its share of the bonds, so a formally empty shell has one too.", "What a shell has below the lowest energy that is counted, as in the 2s bands of N, O and F, is left out, so its count can be short.", "Energies are from the valence-band top, and states are counted down to −12 eV. A shell may have gaps between its marks, so its centre is a mean and needn't be a level. Weight in a distant band can pull a mark far out, and the centre too.", "The U lowers the filled states of the shell that it acts on and raises the empty ones, so these figures depend on its size.", "The shares of the highest filled and the lowest empty state are means over any states that are degenerate with them. Those within 0.3 eV can differ, since a flatter band nearby can outweigh that state.", "The rest of the states lies in shells that aren't named, such as most elements' outer s, or in no orbital, as between the atoms. Most metals' empty p shells aren't projected on, so their neighbours' counts and shares take in part of that weight.", "The remaining notes are on the crystal's structure and ground state.", "In our tests on ten oxides and oxychlorides of divalent Cu, the gap in r²SCAN with a U missed measured ones by 0.4 eV on average, and was from 1.0 too narrow to 0.4 too wide.", "r²SCAN+U can choose the wrong magnetic order, or give one to a crystal that really has none.", "Where Cu is beyond divalent, the gap and the moments can be false: r²SCAN with a U gave both to LaCuO₃, whose films are paramagnetic metals (Wang et al., arXiv:2504.07369, 2025)."], "caution": "The crystal's structure or ground state is in some doubt; see the notes after the results.", "structure": {"cell": {"a": 6.76, "b": 8.482, "c": 9.853, "alpha": 102.54, "beta": 103.62, "gamma": 101.24}, "sites": [["Ag", "1a", 0.0184, 0.001, 0.0155], ["Cu", "1a", 0.0603, 0.7168, 0.5341], ["Cu", "1a", 0.2613, 0.7821, 0.2894], ["Cu", "1a", 0.3779, 0.4595, 0.1092], ["Cu", "1a", 0.6249, 0.5512, 0.9054], ["Cu", "1a", 0.7631, 0.2497, 0.7514], ["Cu", "1a", 0.9632, 0.3163, 0.5113], ["V", "1a", 0.1166, 0.5995, 0.8518], ["Mo", "1a", 0.2418, 0.1761, 0.7797], ["Mo", "1a", 0.4139, 0.2418, 0.3966], ["Mo", "1a", 0.6037, 0.7894, 0.6356], ["Mo", "1a", 0.7787, 0.8518, 0.2583], ["Mo", "1a", 0.8995, 0.4192, 0.1748], ["O", "1a", 0.0191, 0.251, 0.6921], ["O", "1a", 0.0936, 0.5911, 0.6743], ["O", "1a", 0.1463, 0.5429, 0.1679], ["O", "1a", 0.1586, 0.7916, 0.9459], ["O", "1a", 0.1916, 0.9679, 0.6925], ["O", "1a", 0.244, 0.1935, 0.9607], ["O", "1a", 0.2439, 0.3029, 0.4956], ["O", "1a", 0.3203, 0.0233, 0.313], ["O", "1a", 0.3356, 0.5214, 0.9273], ["O", "1a", 0.3457, 0.7346, 0.5097], ["O", "1a", 0.4183, 0.3513, 0.2639], ["O", "1a", 0.4977, 0.2743, 0.7759], ["O", "1a", 0.5208, 0.7537, 0.2587], ["O", "1a", 0.5996, 0.6808, 0.7671], ["O", "1a", 0.6695, 0.2918, 0.5216], ["O", "1a", 0.6754, 0.4921, 0.0963], ["O", "1a", 0.6919, 0.0075, 0.7188], ["O", "1a", 0.7773, 0.7312, 0.5381], ["O", "1a", 0.7768, 0.8335, 0.0785], ["O", "1a", 0.8363, 0.0604, 0.3474], ["O", "1a", 0.8648, 0.2181, 0.0758], ["O", "1a", 0.8753, 0.4844, 0.8674], ["O", "1a", 0.9138, 0.4207, 0.3553], ["O", "1a", 0.9953, 0.763, 0.3387]], "relaxed_in": "r²SCAN+U (U = 3 eV on Cu, 1 eV on V and 2.7 eV on Mo)", "starting_structure": "a calculated one from the Materials Project"}, "values": {"filled_shells": {"Ag 4d": {"electrons_per_atom": 9.8, "centre_eV": -1.79, "lower_mark_eV": -3.9, "upper_mark_eV": -0.5}, "Cu 3d": {"electrons_per_atom": 9.1, "centre_eV": -4.28, "lower_mark_eV": -6.5, "upper_mark_eV": -2.2}, "V 3d": {"electrons_per_atom": 2.9, "centre_eV": -3.95, "lower_mark_eV": -5.7, "upper_mark_eV": -2.1}, "Mo 4d": {"electrons_per_atom": 3.4, "centre_eV": -5.28, "lower_mark_eV": -6.8, "upper_mark_eV": -3.3}, "O 2p": {"electrons_per_atom": 4.9, "centre_eV": -3.77, "lower_mark_eV": -6.3, "upper_mark_eV": -1.8}}, "shares_within_0.3_eV_of_the_valence_band_top_percent": {"Ag 4d": 57, "O 2p": 28, "Mo 4d": 5, "V 3d": 3, "Cu 3d": 2, "the rest": 5}, "shares_within_0.3_eV_of_the_conduction_band_bottom_percent": {"Cu 3d": 64, "O 2p": 20, "Mo 4d": 8, "V 3d": 2, "the rest": 6}, "shares_of_the_highest_filled_state_percent": {"Ag 4d": 57, "O 2p": 30, "Mo 4d": 4, "V 3d": 3, "Cu 3d": 1, "the rest": 5}, "shares_of_the_lowest_empty_state_percent": {"Cu 3d": 66, "O 2p": 16, "Mo 4d": 8, "V 3d": 3, "the rest": 7}, "other_spins_edge_below_the_valence_band_top_eV": 0.01, "other_spins_edge_above_the_conduction_band_bottom_eV": 0.03, "top_and_bottom_have_opposite_spins": true}, "ground_state": {"method": "r²SCAN+U", "program": "our DFT code", "energy_above_hull_meV_per_atom": 12, "magnetic_order": "ferrimagnetic", "kind_of_order_is_decided_in_this_method": false}, "notes_on_the_results": {"notes": ["The remaining notes are on the crystal's structure and ground state.", "The magnetic order is undecided, since the lowest states are too close to rank with confidence.", "The electrons with a U may settle in several states, and this is the lowest that a search found in this cell."]}, "run_times": {"this_property": ["Our DFT code, r²SCAN+U single point with density of states (37 atoms, 80 k-points, 378-point k-mesh for the density of states, spin-polarised): 15 min on 16 vCPUs (AMD EPYC)."]}}